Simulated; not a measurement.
{"formula": "Li3Cr2NpS6", "space_group": "C2/m", "property": "Mössbauer parameters", "of": {"nucleus": "237Np"}, "method": {"name": "r²SCAN", "program": "dft", "known_error": "In our tests its isomer shifts missed 6 measured ones by 6 mm/s on average, of a range of 92."}, "notes": ["The parameters are for atoms at rest. They are calculated with harder PAW data than usual. Velocities are for the γ ray of 59.54 keV. The coupling is eQVzz, for the ground level's tabulated quadrupole moment Q of +3886 mb (Stone, IAEA, INDC(NDS)-0833, 2021).", "The isomer shift is against NpAl₂, from the density at the nucleus by a straight line that is fitted to the measured shifts of 6 sites. So few sites, of which only one is in a metal, make the known error itself unsure. The one of Np(VI) was missed by 16 mm/s when it was left out of the fit. We haven't compared this nucleus's calculated couplings with measured ones.", "Spin–orbit coupling is left out, which can move the gradients at and beside Np. In our tests it moved some heavy elements' by next to nothing, and Bi's in Bi₂Se₃ by over half.", "The gradients are those of the magnetic state, whose order, uneven filling of the orbitals or slight distortion can give a site a gradient or an asymmetry that the structure's symmetry forbids.", "The remaining notes are on the crystal's structure and ground state.", "A partly filled 5f shell has several states in r²SCAN, and a calculation can end in one that is up to 0.1 eV per atom above the lowest, with another gap and another ranking of the magnetic orders.", "The ground state's moments on neptunium are the spins alone, without the orbital moments that spin–orbit coupling brings. The real moments on neptunium, and their order, may be quite different, or they may vanish.", "r²SCAN puts the filled 5f levels of neptunium too high and the empty ones too low, so the real gap may be much wider than r²SCAN's.", "With spin–orbit coupling a gap in r²SCAN is usually too narrow, so it needn't be nearer the real one than the gap without.", "r²SCAN can choose the wrong magnetic order, or give one to a crystal that really has none."], "caution": "The crystal's structure or ground state is in some doubt; see the notes after the results.", "values": {"sites": {"Np": {"isomer_shift_mm_per_s": 14, "quadrupole_coupling_mm_per_s": null}}}, "structure": {"cell": {"a": 6.321, "b": 10.979, "c": 6.454, "beta": 109.04}, "sites": [["Li", "2a", 0, 0, 0], ["Li", "4g", 0, 0.332, 0], ["Cr", "4h", 0, 0.1671, 0.5], ["Np", "2d", 0, 0.5, 0.5], ["S", "4i", 0.2106, 0, 0.7364], ["S", "8j", 0.2392, 0.1845, 0.267]], "relaxed_in": "r²SCAN", "starting_structure": "a calculated one from the Alexandria database"}, "ground_state": {"method": "r²SCAN", "program": "dft", "energy_above_hull_meV_per_atom": 52, "magnetic_order": "antiferromagnetic"}, "notes_on_the_results": {"notes": ["At Np the calculation gives a quadrupole coupling eQVzz of +26.51 mm/s, from Vzz = +13.5 at 62° to its shortest bond (to S) and η = 0.69, with Vzz in 10²¹ V/m².", "No quadrupole coupling is given as a value, since the f shell may be partly filled, and this calculation can't be relied on for which of its orbitals are filled.", "No hyperfine field is given, since at Np it usually comes mostly from the 5f electrons' orbital moment, which needs spin–orbit coupling.", "The remaining notes are on the crystal's structure and ground state.", "In its magnetic order, a distortion strains the crystal by up to 0.3% and shifts atoms by up to 0.03 Å, which is averaged out in the structure that is given."]}, "run_times": {"this_property": ["r²SCAN single point with electric field gradients (24 atoms, 108 k-points, spin-polarised, 800 eV cutoff): 8.7 min on 32 vCPUs (Intel Xeon)."]}}